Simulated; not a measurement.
{"formula": "MnPtSbO6", "space_group": "Pc", "property": "dielectric response", "method": {"name": "r²SCAN+U (U = 1.7 eV on Mn) finite displacements for the vibrations and the Born charges, by forces and Berry phases, and HSE06 perturbation theory for the electronic permittivity, at 0 K, in its magnetic order", "program": "dft", "known_error": "In our tests of this method on magnetic insulators in which HSE06 gave a value, most of them with a U, the electronic permittivity was typically 5% from the measured one (12 crystals, whose mean errors reached 10%), and the static one typically 7% (15, many measured at room temperature, whose mean errors reached 21%)."}, "notes": ["Perturbation theory here doesn't take r²SCAN with spin, so the electronic permittivity is HSE06's, on the same structure.", "The indices and the reflectance, at normal incidence, hold well below the gap and above the vibrations, and the polarisability is by Clausius and Mossotti's relation. A single permittivity is a mean over directions, and the single index and the reflectance follow from the mean electronic permittivity. The principal indices are listed lowest first, and the birefringence is their spread.", "Tensors have x along a and y in the plane of a and b, and a Born tensor is that of the atom at its site's listed position, with a row for each direction of the field. An element's sites are numbered in the structure's order.", "The listed frequencies are harmonic, at Γ and transverse, with each degenerate set given once. Stability away from Γ wasn't calculated.", "The static permittivity is for a cell that keeps its shape, so it leaves out any part from a piezoelectric strain.", "The values leave out spin–orbit coupling.", "The remaining notes are on the crystal's structure and ground state.", "In our tests on oxides, the gap in r²SCAN with a U missed measured ones by 0.5 eV on average, and was about as often too wide as too narrow.", "r²SCAN+U can choose the wrong magnetic order, or give one to a crystal that really has none."], "caution": "Some of these results are doubtful; see the notes after them.", "values": {"static_permittivity": 11.4, "electronic_permittivity": 5.89, "ionic_permittivity": 5.55, "refractive_index": 2.43, "principal_refractive_indices": [2.354, 2.355, 2.565], "birefringence": 0.211, "reflectance_below_the_gap": 0.173, "electronic_polarisability_Å3_per_formula_unit": 14.6, "static_permittivity_tensor": [[11.3, 0, -0.5], [0, 11.5, 0], [-0.5, 0, 11.5]], "electronic_permittivity_tensor": [[5.55, 0, -0.12], [0, 5.54, 0], [-0.12, 0, 6.56]], "born_charges_e": [{"site": "Mn", "mean": 3.68, "tensor": [[3.39, 0.69, -0.56], [0.7, 3.39, 0.53], [-0.38, 0.4, 4.27]]}, {"site": "Pt", "mean": 2.92, "tensor": [[2.54, 0.88, -0.08], [0.87, 2.54, 0.04], [0.05, 0.03, 3.66]]}, {"site": "Sb", "mean": 5.35, "tensor": [[5.44, 0.91, -0.06], [0.96, 5.46, 0.45], [-0.19, -0.49, 5.14]]}, {"site": "O1", "mean": -1.99, "tensor": [[-2.05, 1.15, -0.03], [1.06, -2.02, -0.18], [0.06, -0.04, -1.9]]}, {"site": "O2", "mean": -1.88, "tensor": [[-1.77, 0.81, 0.13], [0.72, -1.67, -0.37], [0.52, -0.63, -2.19]]}, {"site": "O3", "mean": -2.12, "tensor": [[-1.81, 0.83, 0.35], [0.99, -2.01, -0.23], [0.46, -0.58, -2.55]]}, {"site": "O4", "mean": -1.83, "tensor": [[-2.05, 1.01, 0.43], [0.99, -2.1, -0.56], [0.19, -0.12, -1.34]]}, {"site": "O5", "mean": -1.87, "tensor": [[-1.65, 0.69, -0.29], [0.77, -1.72, 0.16], [-0.63, 0.54, -2.23]]}, {"site": "O6", "mean": -2.26, "tensor": [[-2.04, 1.16, 0.1], [1.04, -1.89, -0.04], [-0.08, -0.05, -2.85]]}], "infrared_active_frequencies_cm-1": [98, 117, 119, 149, 151, 169, 193, 212, 214, 220, 232, 234, 256, 268, 273, 275, 278, 282, 284, 288, 303, 305, 312, 313, 332, 338, 343, 479, 486, 511, 517, 539, 542, 557, 562, 563, 580, 589, 594, 608, 617, 619, 632, 633, 652, 672, 673, 718, 727, 773, 773], "permittivity_that_each_adds": [0.0, 0.01, 0.01, 0.01, 0.02, 0.0, 0.2, 0.33, 0.13, 0.05, 0.18, 0.16, 0.0, 0.08, 0.01, 0.11, 0.08, 0.18, 0.1, 0.05, 0.1, 0.11, 0.37, 0.36, 0.02, 0.01, 0.0, 0.13, 0.0, 0.42, 0.01, 0.0, 0.18, 0.44, 0.0, 0.2, 0.07, 0.14, 0.12, 0.18, 0.08, 0.3, 0.03, 0.17, 0.2, 0.09, 0.06, 0.03, 0.02, 0.0, 0.01], "other_optical_frequencies_cm-1": [], "highest_polar_longitudinal_frequency_cm-1": 783}, "structure": {"cell": {"a": 4.599, "b": 4.603, "c": 10.301, "beta": 114.88}, "sites": [["Mn", "2a", 0, 0.2488, 0], ["Pt", "2a", 0.3324, 0.2391, 0.3342], ["Sb", "2a", 0.665, 0.2629, 0.6681], ["O", "2a", 0.0229, 0.0729, 0.8351], ["O", "2a", 0.3105, 0.4483, 0.5018], ["O", "2a", 0.3619, 0.0401, 0.1679], ["O", "2a", 0.6364, 0.4602, 0.8319], ["O", "2a", 0.6959, 0.0611, 0.5022], ["O", "2a", 0.9728, 0.4272, 0.1634]], "relaxed_in": "r²SCAN+U (U = 1.7 eV on Mn)", "starting_structure": "a guess, made by putting other elements into another crystal's structure, and relaxing or resizing it with learned potentials"}, "ground_state": {"method": "r²SCAN+U", "program": "dft", "energy_above_hull_meV_per_atom": 16, "magnetic_order": "ferromagnetic"}, "notes_on_the_results": {"notes": ["Of the 5.55 that the ions add to the mean permittivity, 0.44 comes from the vibration at 557 cm⁻¹ (kinetic energy 90% O). The lowest vibration that adds 0.1 or more is at 193 cm⁻¹ (91% O), and adds 0.20. The polar vibrations' mean frequency, weighted by what each adds and taken over inverse squares, is 334 cm⁻¹. That leaves out those under 193 cm⁻¹, which together add only 0.05.", "The lowest optical vibration's kinetic energy is 91% O, and the highest one's 98% O.", "Where the gap without exact exchange is narrow or closed, as it is here, HSE06's electronic permittivity can be far off.", "For comparison, the crystal was relaxed again and calculated wholly in PBEsol, with a U of 3.9 eV on Mn. Its volume there is 0.2% larger. Its gap on the k-mesh is then 0.33 eV. That gives a mean electronic permittivity of 11.79 and a static one of 17.4, with the lowest vibration at 72 cm⁻¹. That relaxation, and any run in PBEsol with phonons or Berry phases, count in this record's times, but not in its values."]}, "run_times": {"this_property": ["r²SCAN+U finite-difference Γ-point phonons with their ground state (18 atoms, 196 k-points, spin-polarised): 40 min on 16 vCPUs (Intel Xeon).", "r²SCAN+U single point with Berry-phase polarisation, 55 runs (18 atoms, 256 k-points, spin-polarised): 34 to 76 s each on 16 vCPUs, summing to 51 min.", "HSE06 single point (18 atoms, 40 k-points, spin-polarised): 4.5 min on 16 vCPUs (Intel Xeon).", "HSE06 DFPT permittivity and Born charges with their ground state (18 atoms, 40 k-points, further k-points of its own for the field's response, spin-polarised): 8.4 min on 32 vCPUs (Intel Xeon).", "PBEsol+U single point, 4 runs (18 atoms, spin-polarised): from 11 s (48 k-points) to 21 s (24 k-points, light settings) on 4 vCPUs, summing to 65 s.", "PBEsol+U single point, 2 runs (18 atoms, spin-polarised): 41 s (192 k-points) and 42 s (196 k-points) on 16 vCPUs (Intel Xeon).", "PBEsol+U search for the lowest filling of the orbitals, 2 runs (18 atoms, 18 k-points, spin-polarised, light settings): 10 to 21 s each on 4 vCPUs.", "PBEsol+U relaxation (18 atoms, 100 k-points, spin-polarised, 8 steps): 45 s on 16 vCPUs (Intel Xeon).", "PBEsol+U single point with band energies, 3 runs (18 atoms, 196 k-points, spin-polarised): from 30 s (bands at 25 k-points) to 82 s (bands at 191 k-points) on 16 vCPUs (Intel Xeon), summing to 2.4 min.", "PBEsol+U DFPT Γ-point phonons, permittivity and Born charges with their ground state (18 atoms, 196 k-points, further k-points of its own for the field's response, spin-polarised): 12 min on 16 vCPUs (Intel Xeon).", "Together these used 34 vCPU-hours."]}}